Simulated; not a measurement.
{"formula": "TiTaF", "space_group": "Cm", "property": "orbital make-up of the electronic states", "method": {"name": "r²SCAN+rVV10, with Löwdin's projections of the states", "program": "our DFT code", "known_error": "In our tests on 61 crystals, our DFT code and VASP agreed within 0.05 eV on a centre and 1 point on a share nine times in ten, but another choice of orbitals often changes a share by 10 to 60% of itself, and typically moves a centre by 0.1 eV, or by 0.3 for an early metal's d and 0.7 for a metal's p."}, "notes": ["Our DFT code projects the states on free atoms' orbitals, made orthogonal by Löwdin's method, and our own script averages over energy, so counts and shares are approximate.", "A shell's centre is the mean energy of the middle 80% of its filled states, over all its element's atoms, and its marks are the means around their 10% and 90% points. Its count includes its share of the bonds, so a formally empty shell has one too.", "What a shell has below the lowest energy that is counted, as in the 2s bands of N, O and F, is left out, so its count can be short.", "Energies are from the Fermi level, and states are counted down to −12 eV. A shell may have gaps between its marks, so its centre is a mean and needn't be a level. Weight in a distant band can pull a mark far out, and the centre too.", "Densities of states are of both spins, and are converged to about 5%, except beside narrow peaks and in dips. Those at the Fermi level are averaged over about 0.1 eV, so beside a steep edge they take in its tail.", "The rest of the states lies in shells that aren't named, such as most elements' outer s, or in no orbital, as between the atoms. Most metals' empty p shells aren't projected on, so their neighbours' counts and shares take in part of that weight.", "These states are calculated without spin–orbit coupling, which would split Ta 5d."], "structure": {"cell": {"a": 4.884, "b": 3.065, "c": 11.762, "beta": 93.14}, "sites": [["Ti", "2a", 0, 0, 0], ["Ti", "2a", 0.4201, 0, 0.4056], ["Ta", "2a", 0.0216, 0, 0.5997], ["Ta", "2a", 0.5489, 0, 0.8059], ["F", "2a", 0.3516, 0, 0.1047], ["F", "2a", 0.7442, 0, 0.301]], "relaxed_in": "r²SCAN+rVV10", "starting_structure": "a calculated one from the Alexandria database"}, "values": {"filled_shells": {"Ti 3d": {"electrons_per_atom": 2.7, "centre_eV": -1.72, "lower_mark_eV": -7.0, "upper_mark_eV": -0.3}, "Ta 5d": {"electrons_per_atom": 4.1, "centre_eV": -1.87, "lower_mark_eV": -3.7, "upper_mark_eV": -0.4}, "F 2p": {"electrons_per_atom": 5.6, "centre_eV": -7.66, "lower_mark_eV": -8.5, "upper_mark_eV": -7.0}}, "states_at_the_fermi_level_per_eV_per_atom": 0.75, "mean_states_per_eV_per_atom_in_ranges_from_the_fermi_level": {"−1.5 to 0 eV": 0.79, "−0.3 to 0 eV": 0.6, "0 to 0.3 eV": 0.73, "0 to 1.5 eV": 0.55}, "shares_at_the_fermi_level_percent": {"Ti 3d": 51, "Ta 5d": 38, "F 2p": 1, "the rest": 9}, "states_at_the_fermi_level_per_eV_per_atom_of_its_element": {"Ti 3d": 1.15, "Ta 5d": 0.86, "F 2p": 0.031}}, "ground_state": {"method": "r²SCAN+rVV10", "program": "our DFT code", "energy_above_hull_meV_per_atom": 69, "magnetic_order": "none"}, "notes_on_the_results": {"notes": ["Within 1.5 eV of the Fermi level the density of states, per eV and atom and averaged over about 0.1 eV, is highest (1.23) at −0.50 eV. It stays above half of that from −1.68 to −0.33 eV, which reaches beyond those 1.5 eV. Within 1.5 eV of the Fermi level it is lowest (0.29) at +0.70 eV."]}, "run_times": {"this_property": ["Our DFT code, r²SCAN+rVV10 single point with density of states (6 atoms, 588 k-points, 3,750-point k-mesh for the density of states): 33 s on 16 vCPUs (AMD EPYC)."]}}